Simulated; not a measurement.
{"formula": "VMnFeGe", "space_group": "F-43m", "property": "band gap", "method": {"name": "HSE06, without phonons or spin–orbit coupling, but for the values that name the coupling", "program": "dft", "known_error": "In our tests on eight compounds of Cr, Fe, Co or Ni without moments, HSE06's gap was always wider than the measured one, by 0.5 to 2.3 eV, about as much as it lay above plain r²SCAN's."}, "notes": ["The change that spin–orbit coupling makes to the gap is from HSE06 made self-consistent with it.", "The remaining notes are on the crystal's structure and ground state.", "r²SCAN puts the magnetic metals Cr, Fe and Co too low in energy beside many of their compounds, so one that has been made can seem unstable, most of all where that element is among its competing phases."], "caution": "The crystal's structure or ground state is in some doubt; see the notes after the results.", "values": {"band_gap_eV": 0.81, "gap_type": "indirect", "valence_top_at": "Γ", "conduction_bottom_at": "X", "least_direct_gap_eV": 1.33, "least_direct_gap_at": "X", "band_gap_with_spin_orbit_eV": 0.74, "least_direct_gap_with_spin_orbit_eV": 1.31}, "structure": {"cell": {"a": 5.674}, "sites": [["V", "4a", 0, 0, 0], ["Mn", "4c", 0.25, 0.25, 0.25], ["Fe", "4d", 0.75, 0.75, 0.75], ["Ge", "4b", 0.5, 0.5, 0.5]], "relaxed_in": "r²SCAN", "starting_structure": "a calculated one from the Open Quantum Materials Database"}, "ground_state": {"method": "r²SCAN", "program": "dft", "energy_above_hull_meV_per_atom": 99, "band_gap_eV": 0.0, "magnetic_order": "none"}, "notes_on_the_results": {"notes": ["The structure was relaxed as a metal's, since r²SCAN leaves it no gap.", "The remaining notes are on the crystal's structure and ground state.", "The ground state's bands, in r²SCAN, touch or overlap only slightly, and that functional can close a real gap."]}, "run_times": {"this_property": ["HSE06 single point with band energies (4 atoms, 7×7×7 k-mesh, bands at 1 k-point): 10 s on 16 vCPUs (AMD EPYC).", "r²SCAN+SOC single point with band energies (4 atoms, 8×8×8 k-mesh, with a search for the band edges over many further k-points): 10 s on 4 vCPUs (AMD EPYC).", "HSE06+SOC single point with band energies (4 atoms, 7×7×7 k-mesh, bands at 1 k-point): 47 s on 16 vCPUs (AMD EPYC).", "Together these used 16 vCPU-minutes."]}}